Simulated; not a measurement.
{"formula": "Sr2GeO4", "space_group": "P2_1/c", "property": "surface energy and band edges", "of": {"face": "(0 1 1)", "termination": "O, with O at 0.10 Å, O at 0.21 Å and Ge at 0.53 Å beneath it as cut"}, "method": {"name": "r²SCAN on a slab, with HSE06 for the band edges that are marked so", "program": "dft", "known_error": "In our tests on ten faces, ionisation energies were on average 0.4 eV off in HSE06 and 0.8 in r²SCAN, and up to 1.1 and 1.7 too low (MgO), and seven faces' affinities 0.3 and 0.4 eV off on average, and up to 0.9 and 1.2; the surface energy is untested."}, "notes": ["The band edges are the crystal's own, and leave out the face's states in the gap.", "The cut breaks 19.6 Sr–O (2.38 to 2.79 Å) and 2.8 Ge–O (1.73 Å) bonds per nm², for the two new faces together.", "The slab is bare and stoichiometric. A learned potential (PET-OMat) chose its cut and starting positions, from which r²SCAN relaxed it, with its middle held. A reconstruction may have been missed.", "The remaining notes are on the crystal's structure and ground state.", "The gap in r²SCAN is typically 20 to 30% too narrow, by our tests."], "caution": "Some of these results are doubtful; see the notes after them.", "values": {"surface_energy_J_per_m2": 0.94, "ionisation_energy_eV": 6.56, "electron_affinity_eV": 2.06, "ionisation_energy_hse06_eV": 7.34, "electron_affinity_hse06_eV": 1.82, "gap_at_face_eV": 3.66, "filled_surface_states_above_valence_top_eV": 0.48, "empty_surface_states_below_conduction_bottom_eV": 0.35, "tensile_surface_stress_averaged_over_directions_N_per_m": -0.2, "outer_atoms_move_out_from_slab_middle_A": {"O": -0.18}}, "structure": {"cell": {"a": 5.844, "b": 7.218, "c": 11.096, "beta": 116.92}, "sites": [["Sr", "4e", 0.0193, 0.0028, 0.3002], ["Sr", "4e", 0.2994, 0.6535, 0.571], ["Ge", "4e", 0.347, 0.217, 0.5821], ["O", "4e", 0.1437, 0.1693, 0.138], ["O", "4e", 0.2653, 0.1709, 0.9253], ["O", "4e", 0.2753, 0.5176, 0.061], ["O", "4e", 0.3269, 0.7472, 0.3081]], "relaxed_in": "r²SCAN", "starting_structure": "a calculated one from the Materials Project", "slab": {"atoms": 84, "thickness_A": 17.5, "surface_cell": {"a": 5.84, "b": 12.27, "gamma": 93.8}}}, "ground_state": {"method": "r²SCAN", "program": "dft", "energy_above_hull_meV_per_atom": 0, "magnetic_order": "none"}, "notes_on_the_results": {"notes": ["Relaxing forms new Ge–O bonds of 1.73 Å in place of severed ones.", "It moves O atoms by up to 2.2 Å, so the values are of a face that has rearranged, and may no longer end as it was cut."]}, "run_times": {"this_property": ["The learned potential PET-OMat, first guess at the structure, which DFT may not use (28 atoms): 8 s on 4 vCPUs (Intel Xeon).", "The learned potential PET-OMat, screening and relaxations of candidate slabs, 4 runs (at most 128 atoms): from 1.8 min (1 face) to 14 min (14 faces) on 16 vCPUs, summing to 23 min.", "r²SCAN relaxation in a fixed cell, 6 runs (cell with vacuum): from 3.1 min (56 atoms, 9 k-points, 7 steps) to 11 min (84 atoms, 6 k-points, 8 steps) on 16 vCPUs, summing to 32 min.", "r²SCAN single point, 10 runs: from 10 s (28 atoms, 48 k-points) to 2.5 min (84 atoms, 8 k-points, cell with vacuum) on 16 vCPUs (AMD EPYC), summing to 8.8 min.", "r²SCAN single point, 2 runs (28 atoms): 17 s (36 k-points) and 27 s (40 k-points) on 4 vCPUs (AMD EPYC).", "r²SCAN single point with band energies, 3 runs (84 atoms, bands at 22 k-points, cell with vacuum): from 2.7 min to 5.5 min (both of those: 12 k-points) on 16 vCPUs (AMD EPYC), summing to 12 min.", "r²SCAN single point with band energies, 2 runs (28 atoms, bands at 1 k-point): 20 s (18 k-points) and 24 s (24 k-points) on 4 vCPUs (AMD EPYC).", "HSE06 single point with band energies (28 atoms, 18 k-points, bands at 1 k-point): 1.8 min on 16 vCPUs (AMD EPYC).", "HSE06 single point, 3 runs (56 atoms, cell with vacuum): from 8.0 min (3 k-points) to 23 min (6 k-points) on 16 vCPUs (AMD EPYC), summing to 50 min.", "Together these used 34 vCPU-hours.", "These runs were for 3 cuts of its faces together."]}}